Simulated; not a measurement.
{"formula": "Ni2SbAs3", "space_group": "Pm", "property": "Mössbauer parameters", "of": {"nucleus": "121Sb"}, "method": {"name": "r²SCAN", "program": "dft", "known_error": "In our tests its isomer shifts missed 16 measured ones by 0.5 mm/s on average, and its quadrupole couplings missed 83 measured ones of various elements, three of them Sb's, by 10% in the median."}, "notes": ["The parameters are for atoms at rest. Velocities are for the γ ray of 37.13 keV. The coupling is eQVzz, for the ground level's tabulated quadrupole moment Q of −543 mb (Stone, IAEA, INDC(NDS)-0833, 2021).", "The isomer shift is against InSb, from the density at the nucleus by a straight line that is fitted to the measured shifts of 16 sites. In our tests that line put InSb itself at +0.47 mm/s, and not at zero. How well it ranks similar crystals hasn't been tested.", "Spin–orbit coupling is left out, which can move the gradients at and beside Sb. In our tests it moved some heavy elements' by next to nothing, and Bi's in Bi₂Se₃ by over half.", "Where the asymmetry is near 1, the signs and Vzz's axis say little."], "values": {"sites": {"Sb": {"isomer_shift_mm_per_s": -0.82, "quadrupole_coupling_mm_per_s": -4.23, "Vzz_1e21_V_per_m2": 9.66, "asymmetry": 0.92, "Vzz_axis": "towards a neighbouring As"}}}, "structure": {"cell": {"a": 4.84, "b": 3.654, "c": 5.921, "beta": 91.34}, "sites": [["Ni", "1a", 0, 0, 0], ["Ni", "1b", 0.4759, 0.5, 0.5178], ["Sb", "1a", 0.7839, 0, 0.376], ["As", "1a", 0.2131, 0, 0.6531], ["As", "1b", 0.2887, 0.5, 0.1358], ["As", "1b", 0.7002, 0.5, 0.881]], "relaxed_in": "r²SCAN", "starting_structure": "a calculated one from the Open Quantum Materials Database"}, "ground_state": {"method": "r²SCAN", "program": "dft", "energy_above_hull_meV_per_atom": 23, "magnetic_order": "none"}, "notes_on_the_results": {"notes": ["By Löwdin's projections, Sb's valence shell holds 1.71 s and 3.19 p electrons, of which the p orbital along the axis of Vzz holds 0.95 electrons, and the two across it 1.12 each on average. These counts move charge from anions to cations, so they compare only between sites with like neighbours, and to about 0.03 electron. In our tests an imbalance of under 0.2 electron followed the gradient poorly. In a few test crystals an s electron was worth about −19 mm/s of shift, and a p electron +1."]}, "run_times": {"this_property": ["r²SCAN single point with electric field gradients, 2 runs (6 atoms): 29 s (1,760 k-points) and 63 s (3,696 k-points) on 16 vCPUs (AMD EPYC).", "r²SCAN single point (6 atoms, 840 k-points): 86 s on 4 vCPUs (AMD EPYC).", "Together these used 30 vCPU-minutes."]}}